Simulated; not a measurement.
{"formula": "DyAl3(BO3)4", "space_group": "R32", "property": "relaxed structure and formation energy", "method": {"name": "r²SCAN", "program": "our DFT code", "known_error": "On compounds of trivalent lanthanides with 4f in the core in our tests, it missed measured volumes by 1.5% and five formation enthalpies by 0.1 eV per atom on average. Its competing phases and elements may have used any of our builds. Put on one zero, their energies agreed within 0.13 meV per atom in nine of ten, but about one magnetic run in fifty ended in another state."}, "notes": ["A learned potential took the relaxation's first steps, and DFT finished it. No distortion of lower symmetry was looked for, except any that an order of spins or orbitals brings, so the crystal may be unstable against one.", "The hull is built from a list of measured and predicted phases of these elements, in the same method. Most of those were relaxed by a learned potential and then loosely by DFT, which in a few left the potential's cell as it was.", "A label such as B1 counts that element's sites, in the structure's order.", "Our list of phases has no other structure of this formula, so none was compared.", "Dy is calculated as trivalent, with its 4f electrons held in the core, so their moment and levels are left out. Its PAW file is pslibrary's, regenerated with an added f projector that was set by agreement with VASP.", "Holding 4f in the core leaves false steps in formation energy from one lanthanide to the next. In our tests against measurement, and relative to La₂O₃, the sesquioxides in plain r²SCAN are bound too weakly by 0.4 eV for each Pr, 0.25 for Nd and 0.1 for Sm, and too strongly by up to 0.1 for Tb to Er and 0.2 for Tm. Gd's and Lu's, with 4f in the valence, are 0.15 and 0.2 too weak on that scale. The steps are smaller in alloys. The energy above the hull mostly cancels these steps. A frozen 4f shell overstates the lanthanides' contraction. In our r²SCAN tests against measured cells, insulators' volumes were typically 2% too large with Pr or Nd and 1 to 2% too small with Dy to Tm, against 0.5% too large with Y, La or Lu.", "The gap in r²SCAN is usually too narrow, but the 4f levels that are left out, above all Pr's and Tb's, can really lie inside a wide gap, and make the real one narrower still."], "structure": {"cell": {"a": 9.283, "c": 7.219}, "sites": [["Dy", "3a", 0, 0, 0], ["Al", "9d", 0.5557, 0, 0], ["B", "3b", 0, 0, 0.5], ["B", "9e", 0.4431, 0, 0.5], ["O", "9e", 0.5914, 0, 0.5], ["O", "9e", 0.8512, 0, 0.5], ["O", "18f", 0.0331, 0.2169, 0.1879]], "relaxed_in": "r²SCAN", "before_relaxation": {"source": "a measured one from the Crystallography Open Database", "space_group": "R32", "cell": {"a": 9.294, "c": 7.235}, "sites": [["Dy", "3a", 0, 0, 0], ["Al", "9d", 0.5559, 0, 0], ["B", "3b", 0, 0, 0.5], ["B", "9e", 0.4418, 0, 0.5], ["O", "9e", 0.5911, 0, 0.5], ["O", "9e", 0.8508, 0, 0.5], ["O", "18f", 0.0336, 0.2175, 0.1883]]}}, "values": {"formation_energy_eV_per_atom": -3.088, "energy_above_hull_meV_per_atom": 0, "band_gap_eV": 6.25, "gap_is_direct": false, "least_direct_gap_eV": 6.31, "density_g_per_cm3": 4.43, "volume_Å3_per_atom": 8.98, "magnetic_order_without_4f_moments": "none", "dimensions_of_bonding": 3, "is_polar": false, "nearest_neighbours_Å": {"B–O": 1.37, "Al–O": 1.86, "Dy–O": 2.32}, "neighbours": {"Dy": "6 O at 2.32 Å [distorted DyO₆ trigonal prism; 6 more O at 3.06 Å]", "Al": "6 O (2 at 1.86, 2 at 1.92 and 2 at 1.93 Å) [AlO₆ octahedron, angles 78 to 98°]", "B1 and B2": "3 O at 1.37 to 1.38 Å", "O1 and O2": "1 B at 1.38 Å and 2 Al at 1.92 to 1.93 Å", "O3": "1 B at 1.37 Å, 1 Al at 1.86 Å (B–O–Al 134°) and 1 Dy at 2.32 Å"}, "shortest_distances_of_other_pairs_Å": {"Al–Al": 3.0, "Dy–Al": 3.64}, "lowest_mixture_of_other_formulas": [{"formula": "Al8O5(BO4)(BO3)3", "space_group": "C2/m", "share_of_atoms": 0.562, "formation_energy_eV_per_atom": -3.087}, {"formula": "DyB3O6", "space_group": "Pnma", "share_of_atoms": 0.375, "formation_energy_eV_per_atom": -3.007, "structure_is_from": "the Materials Project"}, {"formula": "DyBO3", "space_group": "C2/c", "share_of_atoms": 0.062, "formation_energy_eV_per_atom": -3.404, "structure_is_by_analogy": true}], "energy_above_that_mixture_meV_per_atom": -11}, "measured": ["Measured at 100 K: a = 9.294 Å and c = 7.235 Å (Chong et al., Acta Crystallographica E, 2020; COD 2243277). The relaxed volume is 0.5% smaller. In the measured cell, the relaxed fractional coordinates put every atom within 0.02 Å of its measured place.", "The measured magnetic order is ferromagnetic, with an antiferromagnetic component in the basal plane, at 0.09 K, from magnetisation curves, on a single crystal (Zajarniuk et al., “Anisotropic magnetic properties of DyAl₃(BO₃)₄ single crystals”). The calculation holds the 4f electrons of Dy in the core, and so leaves out their moments.", "The measured Curie temperature is 0.523 K, by specific heat, on a single crystal (Zajarniuk et al., “Anisotropic magnetic properties of DyAl₃(BO₃)₄ single crystals”). The calculation holds the 4f electrons of Dy in the core, and so leaves out their moments.", "The measured direction of the moments is along c, the main component of canted moments, at 0.09 K, from magnetisation curves, on a single crystal (Zajarniuk et al., “Anisotropic magnetic properties of DyAl₃(BO₃)₄ single crystals”). The calculation holds the 4f electrons of Dy in the core, and so leaves out their moments.", "A real order can be non-collinear, or repeat over a longer distance than any of the few arrangements that are calculated.", "Measured: volume 9.02 Å³/atom (100 K, diffraction)."], "notes_on_the_results": {"notes": ["Through its 6 O, Dy shares corners with 6 Al and 6 B. Through its 6 O, Al shares edges with 2 Al, and corners with 2 Dy and 6 B. Through its 3 O, B1 shares corners with 6 Al. Through its 3 O, B2 shares corners with 2 Dy and 4 Al.", "The formation energy is relative to hcp Dy (taken without spin, though weak 5d moments would lower that metal by about 20 meV per atom in r²SCAN with 4f frozen), fcc Al, α-rhombohedral B and O₂ molecules.", "The relaxed crystal is itself among the listed phases, one from the Materials Project, and the Materials Project or the COD lists a sample in its space group.", "No moments survive from a start with parallel spins.", "The band gap is indirect, from the zone-boundary point k = (0.5, 0.5, 0) to a point near k = (0.03, 0, 0.57). The least direct gap lies at a point near k = (0.14, 0, 0.57). Here k is in the reciprocal axes of the conventional cell."]}, "run_times": {"relaxation_and_ground_state": ["Our DFT code, r²SCAN single point, 2 runs (20 atoms): 11 s (4×4×4 k-mesh, spin-polarised) and 20 s (208 k-points) on 4 vCPUs (AMD EPYC).", "Our DFT code, r²SCAN relaxation (20 atoms, 4×4×4 k-mesh, 6 steps): 9 s on 4 vCPUs (AMD EPYC).", "Our DFT code, r²SCAN single point with band energies (20 atoms, 4×4×4 k-mesh, bands at 63 k-points): 9 s on 16 vCPUs (AMD EPYC).", "Our DFT code, r²SCAN single point with band energies, 2 runs (20 atoms, 4×4×4 k-mesh): 10 s (bands at 12 k-points) and 19 s (bands at 46 k-points) on 4 vCPUs (AMD EPYC).", "Together these used 7.0 vCPU-minutes."]}}